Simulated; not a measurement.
{"formula": "MgZn3Se4", "space_group": "P-43m", "property": "a dopant's or impurity's charge states, levels and formation energy", "of": {"defect": "Pd on Mg's site"}, "series": ["Guests on Mg's site in MgZn3Se4 (P-43m)", "Pd on Mg's site in different crystals"], "results": {"r²SCAN": {"method": {"name": "r²SCAN supercell at one k-point, searched from several starting structures in PBEsol, corrected for its size, and set against HSE06's band edges, with the energies of the states that are stable or nearly so from a larger supercell of 96 atoms", "program": "VASP 6.6.1 for the supercells and the alignment of the band edges, and our DFT code for the host's permittivities, gap in HSE06 and competing phases, with our own scripts for the search, the relaxations and the size correction", "known_error": "As it's run here, against 33 measured levels of 4d and 5d metals on a site (21 in Si or Ge), this method was 0.18 eV off on average, or 14% of the gap (35% at worst), and mostly too high, where guessing mid-gap is 26% off. Any that it didn't find in the gap (5) count as at its edge. That passed our mark. The tests of the method as it's run here weren't blind: the calculation, and our rules for which values count, were refined after results on those cases had been seen, though nothing was fitted to them. Formation energies were checked only for 8 interstitial 3d metals in Si, and were 0.43 eV (16%) from measured ones on average, and mostly too low.", "formation_energies": "They are VASP's, all lowered by 0.03 eV, which is our DFT code's difference from it on single points at a charge of 0, each with its own elements. That is because VASP's PAW files here are lighter."}, "values": {"host_band_gap_in_HSE06_eV": 2.64, "stable_charges": [1, 0, -1], "transition_levels": [{"charges": "+1/0", "above_valence_band_eV": 0.76, "below_conduction_band_eV": 1.88}, {"charges": "0/-1", "above_valence_band_eV": 1.59, "below_conduction_band_eV": 1.05}], "formation_energy_with_fermi_level_at_valence_band_top_eV": {"+3": 1.48, "+2": 0.99, "+1": 0.79, "0": 1.55, "-1": 3.14, "-2": 5.79}, "formation_energy_with_fermi_level_in_mid_gap_eV": 1.55, "growth_for_these_energies": {"favours_the_defect": "most", "chemical_potentials_from_elements_at_0_K_eV": {"Pd": -0.17, "Mg": -2.34}, "in_equilibrium_with": ["the phases into which the crystal would decompose, in its place", "solid PdSe from the Materials Project", "solid MgSe from the Materials Project"]}, "unpaired_electrons": {"+1": null, "0": 2, "-1": 1}, "capture_of_a_carrier": {"charge_before": -1, "captures": "hole", "zero_phonon_line_eV": 1.59, "relaxation_energy_eV": 0.31, "mean_phonon_energy_meV": 17, "huang_rhys_factor": 18.2, "classical_barrier_to_nonradiative_capture_eV": 1.34, "emission_peak_if_radiative_eV": 1.28, "emission_width_at_300_K_eV": 0.3}}, "bader_charges": {"method": "Bader's partition of r²SCAN's density in our DFT code, on VASP's structures and spins, in units of e. They are usually much smaller than formal charges.", "by_the_cell's_charge": {"+1": {"guest": 0.36, "atom_that_it_replaces": 1.64, "nearest_neighbours": [{"element": "Se", "count": 4, "mean_charge": -0.63, "in_the_perfect_crystal": -1.04}]}, "0": {"guest": 0.31, "atom_that_it_replaces": 1.64, "nearest_neighbours": [{"element": "Se", "count": 4, "mean_charge": -0.71, "in_the_perfect_crystal": -1.04}]}, "−1": {"guest": 0.15, "atom_that_it_replaces": 1.64, "nearest_neighbours": [{"element": "Se", "count": 4, "mean_charge": -0.77, "in_the_perfect_crystal": -1.04}]}}}, "second_code": {"method": "Our DFT code repeated the stable states in r²SCAN as single points on VASP's structures and spins, with its own PAW files and its own energies of the elements. It then searched each for a lower electronic state, with the spin free and the atoms held. The structures, the band edges, any change in a larger supercell and any hydrogen-like estimate are taken from the first calculation, so those aren't checked.", "levels_above_valence_band": {"(+1/0)": {"VASP_eV": 0.76, "dft_eV": 0.75, "difference_as_percent_of_the_gap": -0.3}, "(0/−1)": {"VASP_eV": 1.59, "dft_eV": 1.58, "difference_as_percent_of_the_gap": -0.2}}, "formation_energy_from_the_elements_in_mid_gap": {"VASP_eV": 3.75, "dft_eV": 3.71, "difference_as_percent": -0.9}, "search_by_charge": {"+1": "It found no state more than 0.05 eV lower.", "0": "It found no state more than 0.05 eV lower.", "−1": "It found no state more than 0.05 eV lower."}}}, "HSE06": {"method": {"name": "HSE06 supercell at one k-point, with the atoms relaxed from where r²SCAN left them after a search in PBEsol, and corrected for its size, with r²SCAN's changes of energy in a larger supercell of 96 atoms", "program": "Our DFT code, after the semilocal runs in VASP 6.6.1, with our own scripts for the search, the relaxations and the size correction", "known_error": "As it's run here, against 33 measured levels of 4d and 5d metals on a site (21 in Si or Ge), this method was 0.12 eV off on average, or 10% of the gap (32% at worst), and mostly too high, where guessing mid-gap is 26% off. Any that it didn't find in the gap (6) count as at its edge. That passed our mark. The tests of the method as it's run here weren't blind: the calculation, and our rules for which values count, were refined after results on those cases had been seen, though nothing was fitted to them."}, "values": {"host_band_gap_eV": 2.64, "stable_charges": [1, 0, -1], "transition_levels": [{"charges": "+1/0", "above_valence_band_eV": 0.56, "below_conduction_band_eV": 2.08}, {"charges": "0/-1", "above_valence_band_eV": 1.43, "below_conduction_band_eV": 1.21}], "capture_of_a_carrier": {"charge_before": -1, "captures": "hole", "zero_phonon_line_eV": 1.43, "relaxation_energy_eV": 0.32, "mean_phonon_energy_meV": 20, "huang_rhys_factor": 16.0, "classical_barrier_to_nonradiative_capture_eV": 0.99, "emission_peak_if_radiative_eV": 1.12, "emission_width_at_300_K_eV": 0.31}}}, "DD-RSH-CAM": {"method": {"name": "DD-RSH-CAM supercell at one k-point, with the atoms relaxed from where r²SCAN left them after a search in PBEsol, and corrected for its size, with r²SCAN's changes of energy in a larger supercell of 96 atoms", "program": "Our DFT code, after the semilocal runs in VASP 6.6.1, with our own scripts for the search, the relaxations and the size correction", "known_error": "As it's run here, against 31 measured levels of 4d and 5d metals on a site (21 in Si or Ge), this method was 0.17 eV off on average, or 13% of the gap (32% at worst), and mostly too high, where guessing mid-gap is 25% off. Any that it didn't find in the gap (6) count as at its edge. That passed our mark. It gave no value for 2 more. The tests of the method as it's run here weren't blind: the calculation, and our rules for which values count, were refined after results on those cases had been seen, though nothing was fitted to them."}, "values": {"host_band_gap_eV": 3.37, "stable_charges": [1, 0, -1], "transition_levels": [{"charges": "+1/0", "above_valence_band_eV": 0.71, "below_conduction_band_eV": 2.66}, {"charges": "0/-1", "above_valence_band_eV": 1.74, "below_conduction_band_eV": 1.64}], "capture_of_a_carrier": {"charge_before": -1, "captures": "hole", "zero_phonon_line_eV": 1.74, "relaxation_energy_eV": 0.34, "mean_phonon_energy_meV": 21, "huang_rhys_factor": 16.6, "classical_barrier_to_nonradiative_capture_eV": 1.4, "emission_peak_if_radiative_eV": 1.39, "emission_width_at_300_K_eV": 0.32}}}}, "agreement": "The functionals r²SCAN, HSE06 and DD-RSH-CAM agree that this defect can turn positive (a donor level) or negative (an acceptor level), and that it is stable at a charge of +1, 0 and −1. A level counts here however deep it is, and needn't dope the crystal. Of the levels that can be compared, (+1/0) differs most: r²SCAN, HSE06 and DD-RSH-CAM put it 29%, 21% and 21% of the way up their gaps, and differ by 8% of the gap. These results aren't independent: the hybrids start from r²SCAN's structures and spins, or from each other's, and try no other charge, and r²SCAN takes HSE06's band edges.", "formation_energy_from_the_elements_in_mid_gap": {"about": "The guest comes from its element at 0 K, and any atom that it replaces returns to its own, so no compound limits their chemical potentials. The Fermi level is in the middle of HSE06's gap, and each method has its own lowest charge there. The elements have r²SCAN's structures and magnetic orders in each method, but for weak moments and moves worth under 0.05 eV, and any change that r²SCAN found in a larger supercell is added in each. Unless it's noted otherwise, the r²SCAN and rev-vdW-DF2 values are VASP's, shifted by our DFT code's difference from it on single points in r²SCAN. The HSE06 value comes from the same code and supercells as its levels, with no dispersion forces. The rev-vdW-DF2 value comes from single points in VASP on r²SCAN's structures and spins, at each charge within 0.5 eV of the lowest in r²SCAN. HSE06's and rev-vdW-DF2's formation energies haven't been checked against measurements. HSE06's value rests on elemental Pd, and a hybrid is poorly suited to a metal with partly filled d bands.", "r²SCAN": {"program": "VASP, shifted towards our DFT code", "charge": 0, "energy_eV": 3.71}, "HSE06": {"program": "our DFT code", "charge": 0, "energy_eV": 3.33, "by_charge_with_fermi_level_at_valence_band_top_eV": {"+1": 2.78, "0": 3.33, "−1": 4.76}}, "rev-vdW-DF2": {"program": "VASP, shifted towards our DFT code", "charge": 0, "energy_eV": 3.6}, "agreement": {"on_the_sign": "they agree", "spread_eV": 0.38, "spread_as_percent_of_the_mean_size": 11}}, "explaining_quantities": {"about": "These are for the first supercell, and the charges that came out stable, except those whose energy is only an estimate. Each functional relaxes from the last one's structure, and stops once it's predicted to gain under 8 meV more (16 in r²SCAN, after its first step), so distances may be a few hundredths of an Å off its own minimum, or still the last one's. One k-point can split bonds that should be equal, by as much as 6% for a soft centre in a narrow gap, and so a splitting of that size doesn't show a real distortion. A guest's move off its site may be false too. Orbitals are Kohn–Sham ones at the supercell's one k-point, which misses the band edges, and count from that functional's own valence-band top with no correction for the cell's charge, so they aren't transition levels. The nearest atoms needn't all be bonded.", "host_band_edges_on_r²SCAN's_structure_with_the_mean_potentials_aligned": {"r²SCAN": {"valence_band_top_eV": 0.0, "conduction_band_bottom_eV": 2.12}, "HSE06": {"valence_band_top_eV": -0.35, "conduction_band_bottom_eV": 2.29}}, "host_static_permittivity_in_r²SCAN_principal_values": [8.8, 8.8, 8.8], "r²SCAN": {"moments_and_shares": "within VASP's atomic spheres", "nearest_atoms_of_the_replaced_atom_Å": {"Se": [2.54, 2.54, 2.54, 2.54]}, "by_charge": {"+1": {"is_settled": false, "nearest_atoms_Å": {"Se": [2.51, 2.51, 2.51, 2.51]}, "guest_off_its_site_Å": 0.0, "largest_move_of_a_host_atom_Å": 0.05, "the_cell's_moment_μB": 3, "moment_on_the_guest_μB": 1.09, "highest_filled_orbital": {"eV": -0.17, "percent_on_the_guest": 27}, "lowest_empty_orbital": {"eV": 0.48, "percent_on_the_guest": 49}}, "0": {"nearest_atoms_Å": {"Se": [2.51, 2.51, 2.55, 2.55]}, "guest_off_its_site_Å": 0.21, "largest_move_of_a_host_atom_Å": 0.15, "the_cell's_moment_μB": 2, "moment_on_the_guest_μB": 0.93, "highest_filled_orbital": {"eV": 0.41, "percent_on_the_guest": 49}, "lowest_empty_orbital": {"eV": 0.98, "percent_on_the_guest": 60}}, "-1": {"nearest_atoms_Å": {"Se": [2.54, 2.54, 2.54, 2.55]}, "guest_off_its_site_Å": 0.02, "largest_move_of_a_host_atom_Å": 0.11, "the_cell's_moment_μB": 1, "moment_on_the_guest_μB": 0.6, "highest_filled_orbital": {"eV": 1.2, "percent_on_the_guest": 68}, "lowest_empty_orbital": {"eV": 1.73, "percent_on_the_guest": 70}}}}, "HSE06": {"moments_and_shares": "Hirshfeld's and Voronoi's, in our DFT code", "nearest_atoms_of_the_replaced_atom_Å": {"Se": [2.54, 2.54, 2.54, 2.54]}, "by_charge": {"+1": {"nearest_atoms_Å": {"Se": [2.47, 2.47, 2.47, 2.47]}, "guest_off_its_site_Å": 0.01, "largest_move_of_a_host_atom_Å": 0.08, "the_cell's_moment_μB": 3, "moment_on_the_guest_μB": 1.16, "highest_filled_orbital": {"eV": -0.29, "percent_on_the_guest": 15}, "lowest_empty_orbital": {"eV": 1.03, "percent_on_the_guest": 38}}, "0": {"nearest_atoms_Å": {"Se": [2.48, 2.48, 2.51, 2.51]}, "guest_off_its_site_Å": 0.21, "largest_move_of_a_host_atom_Å": 0.16, "the_cell's_moment_μB": 2, "moment_on_the_guest_μB": 1.01, "highest_filled_orbital": {"eV": 0.22, "percent_on_the_guest": 28}, "lowest_empty_orbital": {"eV": 1.64, "percent_on_the_guest": 49}}, "-1": {"nearest_atoms_Å": {"Se": [2.52, 2.52, 2.52, 2.53]}, "guest_off_its_site_Å": 0.02, "largest_move_of_a_host_atom_Å": 0.1, "the_cell's_moment_μB": 1, "moment_on_the_guest_μB": 0.66, "highest_filled_orbital": {"eV": 0.91, "percent_on_the_guest": 45}, "lowest_empty_orbital": {"eV": 2.62, "percent_on_the_guest": 60}}}}, "DD-RSH-CAM": {"moments_and_shares": "Hirshfeld's and Voronoi's, in our DFT code", "nearest_atoms_of_the_replaced_atom_Å": {"Se": [2.53, 2.53, 2.53, 2.53]}, "by_charge": {"+1": {"nearest_atoms_Å": {"Se": [2.46, 2.47, 2.47, 2.47]}, "guest_off_its_site_Å": 0.01, "largest_move_of_a_host_atom_Å": 0.07, "the_cell's_moment_μB": 3, "moment_on_the_guest_μB": 1.24, "highest_filled_orbital": {"eV": -0.37, "percent_on_the_guest": 7}, "lowest_empty_orbital": {"eV": 1.67, "percent_on_the_guest": 39}}, "0": {"nearest_atoms_Å": {"Se": [2.5, 2.5, 2.52, 2.52]}, "guest_off_its_site_Å": 0.21, "largest_move_of_a_host_atom_Å": 0.16, "the_cell's_moment_μB": 2, "moment_on_the_guest_μB": 1.16, "highest_filled_orbital": {"eV": 0.08, "percent_on_the_guest": 19}, "lowest_empty_orbital": {"eV": 2.48, "percent_on_the_guest": 54}}, "-1": {"nearest_atoms_Å": {"Se": [2.55, 2.55, 2.55, 2.56]}, "guest_off_its_site_Å": 0.02, "largest_move_of_a_host_atom_Å": 0.11, "the_cell's_moment_μB": 1, "moment_on_the_guest_μB": 0.77, "highest_filled_orbital": {"eV": 0.76, "percent_on_the_guest": 37}, "lowest_empty_orbital": {"eV": 3.88, "percent_on_the_guest": 64}}}}}, "structure": {"host": {"relaxed_in": "r²SCAN", "relaxed_by": "our DFT code", "cell": {"a": 5.738}, "sites": [["Mg", "1a", 0, 0, 0], ["Zn", "3c", 0, 0.5, 0.5], ["Se", "4e", 0.2562, 0.2562, 0.2562]], "starting_structure": "an ordered model of a disordered alloy, made by putting other elements into a structure from the Materials Project or the Crystallography Open Database and relaxing it with the learned potential PET-OMat"}, "defect_in_r²SCAN": {"supercell_vectors_Å": [[-5.738, -5.738, 5.738], [-5.738, 5.738, 5.738], [-5.738, 0.0, -11.475]], "the_16_nearest_atoms_from_the_guest_by_charge_Å": {"+1, not settled": [["Se", 1.45, 1.45, 1.44], ["Se", -1.44, 1.45, -1.45], ["Se", 1.45, -1.44, -1.45], ["Se", -1.45, -1.45, 1.45], ["Zn", 0.05, -2.86, 2.87], ["Zn", -2.87, -2.87, -0.05], ["Zn", 2.87, -2.87, 0.04], ["Zn", -0.05, -2.86, -2.87], ["Zn", -2.87, 0.03, 2.87], ["Zn", -2.88, 2.87, 0.03], ["Zn", -0.02, 2.87, 2.88], ["Zn", 2.88, 2.87, -0.04], ["Zn", 0.03, 2.87, -2.89], ["Zn", 2.89, -0.04, 2.87], ["Zn", -2.88, -0.04, -2.88], ["Zn", 2.88, 0.03, -2.89]], "0": [["Se", -1.56, -1.2, 1.56], ["Se", 1.56, -1.21, -1.55], ["Se", -1.42, 1.6, -1.4], ["Se", 1.4, 1.6, 1.41], ["Zn", 0.0, -2.6, -2.86], ["Zn", -0.01, -2.6, 2.87], ["Zn", 2.87, -2.6, 0.0], ["Zn", -2.88, -2.6, 0.01], ["Zn", -2.86, 0.19, -2.84], ["Zn", 2.85, 0.19, 2.86], ["Zn", 0.0, 3.02, -2.83], ["Zn", 2.83, 3.03, -0.01], ["Zn", -0.01, 3.03, 2.85], ["Zn", -2.84, 3.03, 0.02], ["Zn", 2.94, 0.24, -2.94], ["Zn", -2.94, 0.24, 2.95]], "-1": [["Se", -1.52, 1.36, -1.51], ["Se", 1.51, 1.36, 1.53], ["Se", -1.5, -1.4, 1.5], ["Se", 1.5, -1.42, -1.5], ["Zn", 2.83, 2.76, 0.03], ["Zn", -0.03, 2.76, -2.83], ["Zn", -2.84, 2.77, -0.02], ["Zn", 0.02, 2.77, 2.85], ["Zn", 0.03, -2.83, -2.83], ["Zn", 2.84, -2.83, -0.03], ["Zn", -2.85, -2.82, 0.04], ["Zn", -0.04, -2.83, 2.84], ["Zn", -2.91, -0.04, -2.91], ["Zn", 2.9, -0.03, 2.92], ["Zn", 2.92, -0.07, -2.91], ["Zn", -2.92, -0.07, 2.91]]}}}, "notes": {"on all the methods": ["Charges from +4 to −2 were calculated, in a supercell of 48 atoms whose images lie 9.9 Å apart. There, at one mean-value k-point, away from Γ, VASP relaxed 61 defect structures with PBEsol, and then, with r²SCAN, the best at each charge that the defect held. A relaxation stops, often at its first step in the second functional, once it is predicted to gain under 4 meV more in the first or 8 meV in the second (16 after its first step), and that gain is counted. One that runs out of steps may have up to 50 meV left. The size correction (after Kumagai and Oba) uses a static permittivity of 8.8. Of the structures in PBEsol, 36 began from random distortions, at charges of +2, +1, 0, −1 and −2. Where PBEsol left other forms near the best there, the lowest few were relaxed in r²SCAN too. That stage found no clearly lower state that is counted. Since the first supercell's size can decide between close structures, one more of them, at a charge of −1, was relaxed in r²SCAN in a larger one too. No clearly lower state came of that.", "An electron that might trap itself beside it wasn't sought.", "Only the nearest neighbours are listed, so longer bonds may be left out.", "Every value leaves out spin–orbit coupling, which in r²SCAN narrows the host's gap by 0.12 eV (6%).", "The host was relaxed with its symmetry kept. On a coarser k-mesh that both codes took, VASP's gap with the supercell's PAW files differs from our DFT code's in HSE06 by −0.017 eV (−0.7%), and in DD-RSH-CAM by −0.040 eV (−1.2%).", "DD-RSH-CAM's share of exact exchange comes from the electronic permittivity in r²SCAN, and wasn't made self-consistent. Fitted to the screening in the random-phase approximation on r²SCAN's bands, its inverse range is 1.21 Å⁻¹.", "The search can still miss a lower structure. In 91 settled defects of a random sample, twelve further random starting structures at each charge that they held lowered the least energy at some Fermi level by over 0.1 eV in 11, in r²SCAN's first supercell. The median of those falls was 0.4 eV (17% of the gap), and the largest 1.9 eV. Counting unstable charges too, 27 of 424 states fell by over 0.1 eV. This record's values include no such further random structures.", "To scale any error here, 0.1 eV is 3.8% of this crystal's gap in HSE06. The tests and other runs of ours that the methods' notes cite mostly used earlier builds of the programs."], "on r²SCAN": ["Aligned by the mean electrostatic potential, HSE06's valence-band top lies 0.35 eV below r²SCAN's, and its conduction-band bottom 0.17 eV above r²SCAN's, whose gap is 2.12 eV with the supercell's settings. Unless it is said below, a deep level stays put while those edges move, so its depth changes by that edge's shift.", "With r²SCAN, VASP also relaxed the states that are stable or nearly so in a larger supercell, of 96 atoms whose images lie 14.1 Å apart, and corrected them likewise. That changed their energies by −0.09 eV at +1, +0.02 eV at 0, 0.00 eV at −1 and −0.03 eV at −2. One more state was run in that cell, but at a charge of +2, a carrier that was held in the first cell didn't stay localised there by our test, which can be too strict, so its energy is less sure. The results include those changes, while the structures and the relaxation that follows a capture are the first cell's. Any other charge takes the change of the nearest one that was repeated. Counting from the valence-band top, the first cell alone gave (+1/0) at 0.65 eV; (0/−1) at 1.62 eV. A still larger cell might move (+1/0) by up to as much again, either way.", "At a charge of 0, with two unpaired electrons and 59% of the atoms' spin on one Pd, it has 4 Se at 2.51 to 2.55 Å, where Mg had 4 Se at 2.55 Å. At a charge of −1, with one unpaired electron and 71% of the atoms' spin on one Pd, it has 4 Se at 2.54 Å, where Mg had 4 Se at 2.55 Å. At a charge of +1, with three unpaired electrons and 47% of the atoms' spin on one Pd, it has 4 Se at 2.51 Å, where Mg had 4 Se at 2.55 Å.", "These energies put the crystal 14 meV per atom above its competing phases of other formulas, which is within the functional's error, so it is taken as level with them, which narrows the chemical potentials' range or fixes them.", "At a charge of −1 the defect can capture a hole from the valence-band top, which frees 1.59 eV. The atoms then move, by 3.5 amu^½ Å in mass-weighted distance, and give 0.31 eV to phonons, so the emission peaks at 1.28 eV. Of that relaxation, 0.10 eV is the correction for the cell's size, mostly for the ions' polarisation beyond it. The motion and its forces are only those within the cell. By the forces that set off that motion, the phonons' mean energy is 17 meV, and so the Huang–Rhys factor is 18. That makes the band 0.17 eV wide at half its height in the cold, and 0.30 eV at 300 K. The two states' parabolas cross 1.3 eV up, which is the classical barrier to capture without light. Any error in HSE06's gap passes into these energies. Stiff modes rule the phonons' mean energy, so the Huang–Rhys factor is a lower bound. This isn't the light of a transition within Pd's own d or f shells, which wasn't calculated. In our tests of an earlier version of this method in GaN, emission peaks were 0.15 to 0.9 eV too low, or 4 to 26% of its gap.", "Where Pd has a partly filled d or f shell, its levels are less sure, since r²SCAN misplaces such a shell. The spin isn't settled, since in the first supercell, with one unpaired electron the charge of +1 lies only about 0.12 eV higher than with three.", "With the Fermi level at the valence-band top, the formation energy is 2.33 eV at a charge of +4. By these runs that charge is never stable, and in a larger cell the defect may not keep it.", "The size correction reaches 1.5 eV in the first supercell, so the energy at a charge of +3 is less sure. HSE06 often makes so wide a gap too narrow, by a few tenths of an eV or, in the widest, by over 2 eV, so levels may lie further from one edge or both than is given, and one just inside the true gap may be missed. The edges' error also passes into the formation energies of charged states, and of those with a shallow or localised carrier.", "The chemical potentials rest on energies at 0 K in r²SCAN, by our DFT code, of the elements, the host and any competing phases, each relaxed within its symmetry and searched for lower magnetic states in small cells. Those phases were picked from lists of known and predicted crystals by earlier calculations and learned potentials' estimates, so one may have been missed. Unmeasured cells that seem to be only the host with a little of the guest weren't counted.", "The formation energy depends only on the difference between the two chemical potentials, and other pairs may give the same."], "on HSE06": ["Our DFT code then relaxed the perfect cell and nine of the defect's structures in HSE06, on the same lattice. The perfect cell's atoms hardly moved. The valence-band top and the gap of 2.64 eV are HSE06's by our DFT code for the crystal's own cell, whose atoms were relaxed likewise, but on a k-mesh and with its symmetry kept. That hardly changed the gap.", "At each structure's end our DFT code searched for a lower electronic state, with the net spin free. The atoms were held in that search, so it can miss a state that is lower only once they have moved. For the states that count it found none more than 0.03 eV lower.", "With r²SCAN, VASP also relaxed the states that are stable or nearly so in a larger supercell, of 96 atoms whose images lie 14.1 Å apart, and corrected them likewise. That changed their energies by −0.09 eV at +1, +0.02 eV at 0, 0.00 eV at −1 and −0.03 eV at −2. One more state was run in that cell, but at a charge of +2, a carrier that was held in the first cell didn't stay localised there by our test, which can be too strict, so its energy is less sure. HSE06 wasn't run in that cell, and its energies at those charges are given the same changes. A still larger cell might move a level by up to as much again, either way. Any other charge takes the change of the nearest one that was repeated.", "As the Fermi level rises through the gap, the defect's charge goes from +1 to 0, then −1. (+1/0) lies 0.56 eV above the valence-band top and 2.08 eV below the conduction-band bottom. (0/−1) lies 1.43 eV above the valence-band top and 1.21 eV below the conduction-band bottom.", "Counting from the valence-band top, the study from r²SCAN's energies, in the same gap, has (+1/0) at 0.76 eV; (0/−1) at 1.59 eV.", "At a charge of 0, with two unpaired electrons and 51% of the atoms' spin on one Pd, it has 4 Se at 2.48 to 2.51 Å, where Mg had 4 Se at 2.55 Å. At a charge of +1, with three unpaired electrons and 39% of the atoms' spin on one Pd, it has 4 Se at 2.47 Å, where Mg had 4 Se at 2.55 Å. At a charge of −1, with one unpaired electron and 66% of the atoms' spin on one Pd, it has 4 Se at 2.52 Å, where Mg had 4 Se at 2.55 Å.", "The defect's own relaxation in HSE06 gained 0.06 eV at +4, 0.05 eV at +3, 0.03 eV at +2, 0.02 eV at +1, 0.01 eV at 0, 0.01 eV at −1 and 0.01 eV at −2.", "At a charge of −1 the defect can capture a hole from the valence-band top, which frees 1.43 eV. The atoms then move, by 3.5 amu^½ Å in mass-weighted distance, and give 0.32 eV to phonons, so the emission peaks at 1.12 eV. Of that relaxation, 0.11 eV is the correction for the cell's size, mostly for the ions' polarisation beyond it. The motion and its forces are only those within the cell. By the forces that set off that motion, the phonons' mean energy is 20 meV, and so the Huang–Rhys factor is 16. That makes the band 0.19 eV wide at half its height in the cold, and 0.31 eV at 300 K. The two states' parabolas cross 0.99 eV up, which is the classical barrier to capture without light. Any error in HSE06's gap passes into these energies. Stiff modes rule the phonons' mean energy, so the Huang–Rhys factor is a lower bound. This isn't the light of a transition within Pd's own d or f shells, which wasn't calculated. This hybrid's light, as it's calculated here, wasn't checked against measurement.", "Where Pd has a partly filled d or f shell, its levels are less sure, since its starting structures and spins come from semilocal functionals, and a hybrid too can misplace such a shell.", "HSE06 often makes so wide a gap too narrow, by a few tenths of an eV or, in the widest, by over 2 eV, so levels may lie further from one edge or both than is given, and one just inside the true gap may be missed.", "The search can miss holes that are trapped on separate anions, and the hybrid was given a further start for them only where its notes say so, on one choice of atoms. So a state with several holes may lie lower than any here, by some tenths of an eV or more, which would move or add levels on the valence band's side."], "on DD-RSH-CAM": ["Our DFT code then relaxed the perfect cell and nine of the defect's structures in DD-RSH-CAM, on the same lattice. The perfect cell's atoms moved by up to 0.02 Å, which gained 0.03 eV, and the defect's structures were given the same moves beforehand. The valence-band top and the gap of 3.37 eV are DD-RSH-CAM's by our DFT code for the crystal's own cell, whose atoms were relaxed likewise, but on a k-mesh and with its symmetry kept. That widened the gap by 0.01 eV. DD-RSH-CAM's share of exact exchange falls from 100% at short range to 17% at long range, which is the inverse of the crystal's electronic permittivity, and is half way between at 0.4 Å.", "At each structure's end our DFT code searched for a lower electronic state, with the net spin free. The atoms were held in that search, so it can miss a state that is lower only once they have moved. For the states that count it found none more than 0.03 eV lower.", "With r²SCAN, VASP also relaxed the states that are stable or nearly so in a larger supercell, of 96 atoms whose images lie 14.1 Å apart, and corrected them likewise. That changed their energies by −0.09 eV at +1, +0.02 eV at 0, 0.00 eV at −1 and −0.03 eV at −2. One more state was run in that cell, but at a charge of +2, a carrier that was held in the first cell didn't stay localised there by our test, which can be too strict, so its energy is less sure. DD-RSH-CAM wasn't run in that cell, and its energies at those charges are given the same changes. A still larger cell might move a level by up to as much again, either way. Any other charge takes the change of the nearest one that was repeated.", "As the Fermi level rises through the gap, the defect's charge goes from +1 to 0, then −1. (+1/0) lies 0.71 eV above the valence-band top and 2.66 eV below the conduction-band bottom. (0/−1) lies 1.74 eV above the valence-band top and 1.64 eV below the conduction-band bottom.", "Counting from the valence-band top, the study from r²SCAN's energies, in HSE06's gap of 2.6 eV, has (+1/0) at 0.76 eV; (0/−1) at 1.59 eV. That puts (+1/0) 1.88 eV and (0/−1) 1.05 eV below HSE06's conduction-band bottom.", "At a charge of 0, with two unpaired electrons and 58% of the atoms' spin on one Pd, it has 4 Se at 2.51 Å, where Mg had 4 Se at 2.53 Å. At a charge of +1, with three unpaired electrons and 41% of the atoms' spin on one Pd, it has 4 Se at 2.47 Å, where Mg had 4 Se at 2.53 Å. At a charge of −1, with one unpaired electron and 76% of the atoms' spin on one Pd, it has 4 Se at 2.55 Å, where Mg had 4 Se at 2.53 Å.", "The defect's own relaxation in DD-RSH-CAM gained 0.09 eV at +4, 0.07 eV at +3, 0.03 eV at +2, 0.01 eV at +1, 0.01 eV at 0, 0.01 eV at −1 and 0.00 eV at −2.", "At a charge of −1 the defect can capture a hole from the valence-band top, which frees 1.74 eV. The atoms then move, by 3.7 amu^½ Å in mass-weighted distance, and give 0.34 eV to phonons, so the emission peaks at 1.39 eV. Of that relaxation, 0.12 eV is the correction for the cell's size, mostly for the ions' polarisation beyond it. The motion and its forces are only those within the cell. By the forces that set off that motion, the phonons' mean energy is 21 meV, and so the Huang–Rhys factor is 17. That makes the band 0.20 eV wide at half its height in the cold, and 0.32 eV at 300 K. The two states' parabolas cross 1.4 eV up, which is the classical barrier to capture without light. Any error in DD-RSH-CAM's gap passes into these energies. Stiff modes rule the phonons' mean energy, so the Huang–Rhys factor is a lower bound. This isn't the light of a transition within Pd's own d or f shells, which wasn't calculated. This hybrid's light, as it's calculated here, wasn't checked against measurement.", "Where Pd has a partly filled d or f shell, its levels are less sure, since its starting structures and spins come from semilocal functionals, and a hybrid too can misplace such a shell.", "The search can miss holes that are trapped on separate anions, and the hybrid was given a further start for them only where its notes say so, on one choice of atoms. So a state with several holes may lie lower than any here, by some tenths of an eV or more, which would move or add levels on the valence band's side."]}, "run_times": ["HSE06 single point, with a search for lower states, in our DFT code, 2 runs (48 atoms): 452 to 599 s each on 8 vCPUs (AMD EPYC, Intel Xeon).", "HSE06 relaxation, with a search for lower states, in our DFT code, 11 runs (48 atoms): 89 to 1,014 s each on 8 vCPUs (AMD EPYC).", "HSE06 band edges of the host in our DFT code, 2 runs (8 atoms): 18 to 49 s each on 16 vCPUs (Intel Xeon).", "HSE06 relaxation of the host's own cell in our DFT code (8 atoms): 14 s on 8 vCPUs (AMD EPYC).", "DD-RSH-CAM single point, with a search for lower states, in our DFT code, 2 runs (48 atoms): 459 to 682 s each on 8 vCPUs (AMD EPYC, Intel Xeon).", "DD-RSH-CAM relaxation, with a search for lower states, in our DFT code, 11 runs (48 atoms): 407 to 1,718 s each on 8 vCPUs (AMD EPYC, Intel Xeon).", "DD-RSH-CAM band edges of the host in our DFT code, 2 runs (8 atoms): 22 to 24 s each on 16 vCPUs (Intel Xeon).", "DD-RSH-CAM relaxation of the host's own cell in our DFT code (8 atoms): 32 s on 8 vCPUs (Intel Xeon).", "HSE06 single point of a reference in our DFT code, 2 runs (1 to 2 atoms): 12 to 19 s each on 8 vCPUs (AMD EPYC).", "r²SCAN single point, with a search for lower states, in our DFT code, 4 runs (48 atoms): 40 to 115 s each on 8 vCPUs (AMD EPYC).", "r²SCAN single point of a reference in our DFT code, 2 runs (1 to 2 atoms): 3 to 8 s each on 8 vCPUs (AMD EPYC, Intel Xeon)."]}